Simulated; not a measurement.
{"formula": "La3Rh7Cu2", "space_group": "R-3m", "property": "electric field gradients and quadrupole couplings", "method": {"name": "r²SCAN", "program": "dft", "known_error": "In our tests on 74 crystals, 83 quadrupole couplings of various elements lay typically 10% from the measured ones, and within 25% four times in five, though small ones can be far off."}, "notes": ["The gradients are for atoms at rest. Vzz is the tensor's principal value of largest size. A coupling is the size of eQVzz/h, for the isotope's tabulated quadrupole moment Q (Stone, IAEA, INDC(NDS)-0833, 2021). A site's number counts its element's sites in the structure's order."], "caution": "Some of these results are doubtful; see the notes after them.", "structure": {"cell": {"a": 5.356, "c": 25.53}, "sites": [["La", "3a", 0, 0, 0], ["La", "6c", 0, 0, 0.1392], ["Rh", "3b", 0, 0, 0.5], ["Rh", "18h", 0.1652, 0.8348, 0.2526], ["Cu", "6c", 0, 0, 0.3339]], "relaxed_in": "r²SCAN", "starting_structure": "a calculated one from the Alexandria database"}, "values": {"sites": {"La1": {"Vzz_1e21_V_per_m2": 12.8, "asymmetry": 0.0, "isotope": "139La", "quadrupole_coupling_size_MHz": 63.7, "highest_NQR_line_MHz": 13.7}, "La2": {"Vzz_1e21_V_per_m2": -0.39, "asymmetry": 0.0, "isotope": "139La", "quadrupole_coupling_size_MHz": 1.96, "highest_NQR_line_MHz": 0.42}, "Rh1": {"Vzz_1e21_V_per_m2": -5.18, "asymmetry": 0.0}, "Rh2": {"Vzz_1e21_V_per_m2": -7.64, "asymmetry": 0.49}, "Cu": {"Vzz_1e21_V_per_m2": -4.52, "asymmetry": 0.0, "Vzz_axis": "along c", "isotope": "63Cu", "quadrupole_coupling_size_MHz": 24.0, "highest_NQR_line_MHz": 12.0}}}, "ground_state": {"method": "r²SCAN", "program": "dft", "energy_above_hull_meV_per_atom": 0, "magnetic_order": "none"}, "notes_on_the_results": {"notes": ["By Löwdin's projections, Cu's d orbitals hold 9.67 electrons, and dxy + dx²−y² − (dxz + dyz)/2 − dz² is +0.06, with z along the axis of Vzz. These counts move charge from anions to cations, so they compare only between sites with like neighbours, and to about 0.03 electron. A positive imbalance makes Vzz more positive, but uneven p orbitals, which aren't counted, often outweigh it.", "At La1, La2, Rh1 and Rh2, a coarser mesh of k-points may change the gradient by up to a quarter, or by 0.04 × 10²¹ V/m² where it is small."]}, "run_times": {"this_property": ["r²SCAN single point with electric field gradients (12 atoms, 864 k-points): 17 s on 16 vCPUs (AMD EPYC).", "r²SCAN single point with electric field gradients (12 atoms, 500 k-points): 34 s on 4 vCPUs (AMD EPYC).", "r²SCAN single point (12 atoms, 500 k-points): 41 s on 4 vCPUs (AMD EPYC).", "Together these used 9.5 vCPU-minutes."]}}